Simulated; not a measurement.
{"formula": "Ti3Ir", "space_group": "Fm-3m", "property": "magnetic ground state among collinear orders", "method": {"name": "r²SCAN", "program": "dft", "known_error": "On metals with no moment on V to Ni or in an f shell in our tests, it told rightly whether a magnet has a net moment or is an antiferromagnet in 4 of 7, gave moments to 7 of 18 that have no magnetic order, and made weak magnets' moments several times too large. Its competing phases and elements may have used any of our builds. Put on one zero, their energies agreed within 0.13 meV per atom in nine of ten, but about one magnetic run in fifty ended in another state."}, "notes": ["The moments are spins alone, and a site's is that within a sphere whose radius is about 0.4 of its atom's shortest bond.", "A label such as Ti1 counts that element's sites, in the structure's order.", "The values with spin–orbit coupling rest on a further run, with no atom moved and the spins started along c. All the others leave it out.", "r²SCAN can give a metal moments that are too large, or that the real one lacks, and can choose the wrong order."], "caution": "Some of these results are doubtful; see the notes after them.", "structure": {"cell": {"a": 6.3}, "sites": [["Ti", "4a", 0, 0, 0], ["Ti", "8c", 0.25, 0.25, 0.25], ["Ir", "4b", 0.5, 0.5, 0.5]], "relaxed_in": "r²SCAN", "starting_structure": "a calculated one from the Open Quantum Materials Database"}, "values": {"magnetic_order": "antiferromagnetic", "kind_of_order_is_decided_in_this_method": true, "net_moment_μB_per_formula_unit": 0.0, "site_moments_μB": {"Ti1": [1.33, -1.33], "Ti2": [0.27, -0.27]}, "with_spin_orbit": {"sizes_of_spin_moments_μB": {"Ti": {"from": 0.27, "to": 1.32}}}, "without_it_on_the_same_k_points": {"sizes_of_spin_moments_μB": {"Ti": {"from": 0.27, "to": 1.33}}}, "list_of_orders": [{"order": "the ground state's order (spins opposed in 1/4 of the Ti1–Ti2 pairs at 2.73 Å and half of the Ti1–Ti1 pairs at 4.46 Å)", "energy_meV_per_magnetic_atom": -30}, {"order": "parallel spins (0.5 to 1.3 μB on Ti)", "energy_meV_per_magnetic_atom": 0}, {"order": "spins opposed in 2/3 of the Ti1–Ti1 pairs at 4.46 Å (1.3 μB on only 1/3 of the Ti)", "energy_meV_per_magnetic_atom": 69}]}, "ground_state": {"method": "r²SCAN", "program": "dft", "energy_above_hull_meV_per_atom": 0}, "notes_on_the_results": {"notes": ["By their coarse meshes of k-points, the list's energies can be several meV off.", "Spins are opposed in half of the Ti1–Ti1 pairs at 4.45 Å and in all at 6.30 Å. The spins form alternating (111) layers, 3.6 Å apart.", "This is the lowest state found from eight collinear starts. The list's distances and energies, per magnetic atom, are from rougher runs with fewer k-points, on the structure relaxed from parallel spins. With the two compared states relaxed and with the full k-points, this state lies 34 meV per magnetic atom below parallel spins. The list leaves out the state without moments, which lies at +272. The atoms that count as magnetic here are 1/3 of the Ti.", "In its magnetic order, a distortion strains the crystal by up to 0.6%, which is averaged out in the structure that is given."]}}